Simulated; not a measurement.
{"formula": "DyPS4", "space_group": "I4_1/acd", "property": "point defect", "of": {"defect": "Dy vacancy", "site": ["Dy", "8a", 0, 0.25, 0.375]}, "method": {"name": "HSE06 supercell at one k-point, with the atoms held where r²SCAN left them after a search in PBEsol, and corrected for its size", "program": "VASP 6.6.1, with our DFT code for the band gap and the permittivities, and pydefect 0.10.1 for the correction", "known_error": "This sort of defect wasn't checked systematically, but donors' levels deeper than 0.1 eV were 0.3 eV from measured ones on average, and anion vacancies' 0.5 eV; it binds localised holes less deeply than our study in r²SCAN, by up to 2 eV in the widest gaps."}, "notes": ["Only the nearest neighbours are listed, so longer bonds may be left out.", "The remaining notes are on the crystal's structure and ground state.", "Dy is calculated as trivalent, with its 4f electrons held in the core, so their moment and levels are left out. Its PAW file is pslibrary's, regenerated with an added f projector that was set by agreement with VASP.", "The gap in r²SCAN is usually too narrow, but the 4f levels that are left out, above all Pr's and Tb's, can really lie inside a wide gap, and make the real one narrower still."], "caution": "Some of these results are doubtful; see the notes after them.", "structure": {"origin_choice": 2, "cell": {"a": 10.723, "c": 19.05}, "sites": [["Dy", "8a", 0, 0.25, 0.375], ["Dy", "8b", 0, 0.25, 0.125], ["P", "16e", 0.0376, 0, 0.25], ["S", "32g", 0.0661, 0.0042, 0.8394], ["S", "32g", 0.0878, 0.1134, 0.0033]], "relaxed_in": "r²SCAN", "starting_structure": "a measured one from the Crystallography Open Database"}, "values": {"host_band_gap_eV": 3.21, "stable_charges": [2, 1, -1, -3], "transition_levels": [{"charges": "+2/+1", "above_valence_band_eV": 0.07, "below_conduction_band_eV": 3.14}, {"charges": "+1/-1", "above_valence_band_eV": 1.19, "below_conduction_band_eV": 2.02}, {"charges": "-1/-3", "above_valence_band_eV": 1.56, "below_conduction_band_eV": 1.64}]}, "ground_state": {"method": "r²SCAN", "program": "our DFT code", "energy_above_hull_meV_per_atom": 0, "magnetic_order_without_4f_moments": "none"}, "notes_on_the_results": {"notes": ["Charges from +3 to −3 were calculated, in a supercell of 48 atoms whose images lie 10.7 Å apart. There, at one mean-value k-point, away from Γ, VASP relaxed 49 defect structures with PBEsol, and then, with r²SCAN, the best at each charge that the defect held. A relaxation stops, often at its first step in the second functional, once it is predicted to gain under 4 meV more in the first or 8 meV in the second, and that gain is counted. One that runs out of steps may have up to 50 meV left. The size correction (after Kumagai and Oba) uses a static permittivity of 10.3 to 11.7 by axis. Of two sites it is on the one that is lowest at a charge of −3, by 0.17 eV in PBEsol. Its other charges were started only there, and on another site its levels may differ.", "VASP then ran HSE06 on eight of the defect's structures and on the perfect cell, with the atoms held. Those are the states that were stable in r²SCAN or might become so, and the hybrid hasn't tested any other charge. The valence-band top is the perfect cell's highest level, moved by r²SCAN's step from its k-point to the true top, and the gap of 3.2 eV is HSE06's by our DFT code. The 4f electrons of Dy are held in the core, so any band edge, level or trapping that they would bring is left out.", "As the Fermi level rises through the gap, the defect's charge goes from +2 to +1, then −1, then −3. (+2/+1) lies 0.07 eV above the valence-band top and 3.14 eV below the conduction-band bottom. (+1/−1) lies 1.19 eV above the valence-band top and 2.02 eV below the conduction-band bottom. It takes more than one electron at once (negative U), and there the charge 0 lies 0.40 eV higher. (−1/−3) lies 1.56 eV above the valence-band top and 1.64 eV below the conduction-band bottom. It takes more than one electron at once (negative U), and there the charge −2 lies 0.33 eV higher.", "Counting from the valence-band top, the study from r²SCAN's energies, in the same gap, has (+2/+1) at 0.21 eV; (+1/−1) at 1.18 eV; (−1/−2) at 1.47 eV; (−2/−3) at 1.53 eV. That study's energy at a charge of −2 isn't plain r²SCAN's, whose self-interaction tends to spread a carrier. The trapped hole's energy is taken from its orbital, as calculated in the same structure without that carrier. Not all of that study's levels are settled.", "At a charge of −3, its 8 nearest S (at first 2.81 to 3.00 Å away) move by up to 0.4 Å outwards. At a charge of −1, one S atom nearby moves 1.7 Å towards the site, and then has 1 S at 2.05 Å and 1 P at 2.20 Å, while one other S atom moves 0.9 Å away from the site. At a charge of +1, one S atom nearby moves 2.9 Å, into the empty site, and then has 2 S at 2.00 to 2.14 Å, while one other S atom moves 2.0 Å towards the site. At a charge of +2, with one unpaired electron and 66% of the atoms' spin on three S, one S atom nearby moves 3.7 Å, into the empty site, and then has 2 S at 2.04 to 2.08 Å.", "At a charge of +3, HSE06 leaves a force of 0.8 eV/Å, net of any in the perfect cell, on an atom of a localised state that misses being stable by 0.20 eV, so that state might gain up to some tenths of an eV by relaxing. With self-interaction taken out, the study in r²SCAN traps a hole 1.53 eV from the valence-band top, at a charge of −2. Methods can differ by half an eV or more on such a carrier, even on one structure.", "At a charge of +3 and +1 at least one starting structure didn't settle, or rearranged the whole cell, and is left out. At a charge of −1 or above, the vacancy's holes can bond the anions around it in many ways. So further starting structures brought those anions together, or moved one towards the empty site. The most promising new structures, if any, were also relaxed in r²SCAN, and count where it finds them clearly lower. A still lower one isn't ruled out. That near the valence-band top, and at so high a charge, (+2/+1) may not lie in the gap at all, given the error of the correction for the cell's size.", "In the study in r²SCAN, the last hole at a charge of +2 is bound hardly more deeply, if at all, than one that traps itself in the perfect crystal, which gains 0.19 eV with its self-interaction avoided. So it may belong or pass to the host, and that charge may not be stable. HSE06 often makes so wide a gap too narrow, by a few tenths of an eV or, in the widest, by over 2 eV, so levels may lie further from one edge or both than is given, and one just inside the true gap may be missed."]}, "run_times": {"this_property": ["Our DFT code, r²SCAN single point (48 atoms, 16 k-points): 21 s on 4 vCPUs (Intel Xeon).", "Our DFT code, HSE06 single point with band energies (48 atoms, 2×2×2 k-mesh, bands at 2 k-points): 3.8 min on 32 vCPUs (AMD EPYC).", "Our DFT code, r²SCAN single point with band energies (48 atoms, 16 k-points, bands at 4 k-points): 16 s on 16 vCPUs (AMD EPYC).", "Our DFT code, r²SCAN DFPT Γ-point phonons, permittivity and Born charges with their ground state (48 atoms, 16 k-points, 16-point k-mesh for the field's response in a reduced basis): 17 min on 32 vCPUs (AMD EPYC).", "pydefect, finite-size charge corrections, 71 runs: 2 to 4 s each on 4 vCPUs, summing to 2.7 min.", "Its runs, timed or not, include those on the perfect crystal, and the semilocal search for the defect's structures."]}}